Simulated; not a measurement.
{"formula": "Co3Ge2", "space_group": "P-6m2", "property": "orbital make-up of the electronic states", "method": {"name": "r²SCAN, with Löwdin's projections of the states", "program": "our DFT code", "known_error": "In our tests on 61 crystals, our DFT code and VASP agreed within 0.05 eV on a centre and 1 point on a share nine times in ten, but another choice of orbitals often changes a share by 10 to 60% of itself, and typically moves a centre by 0.1 eV, or by 0.3 for an early metal's d and 0.7 for a metal's p."}, "notes": ["Our DFT code projects the states on free atoms' orbitals, made orthogonal by Löwdin's method, and our own script averages over energy, so counts and shares are approximate.", "A shell's centre is the mean energy of the middle 80% of its filled states, over all its element's atoms, and its marks are the means around their 10% and 90% points. Its count includes its share of the bonds, so a formally empty shell has one too.", "Energies are from the Fermi level, and states are counted down to −12 eV, or −17 for Ge 4s and Ge 4p. A shell may have gaps between its marks, so its centre is a mean and needn't be a level. Weight in a distant band can pull a mark far out, and the centre too.", "Densities of states are of both spins, and are converged to about 5%, except beside narrow peaks and in dips. Those at the Fermi level are averaged over about 0.1 eV, so beside a steep edge they take in its tail.", "The rest of the states lies in shells that aren't named, such as most elements' outer s, or in no orbital, as between the atoms. Most metals' empty p shells aren't projected on, so their neighbours' counts and shares take in part of that weight.", "The remaining notes are on the crystal's structure and ground state.", "r²SCAN puts the magnetic metals Cr, Fe and Co too low in energy beside many of their compounds, so one that has been made can seem unstable, most of all where that element is among its competing phases.", "A non-collinear magnetic order, of which none was calculated, may be lower.", "r²SCAN can give a metal moments that are too large, or that the real one lacks, and can choose the wrong order."], "caution": "The crystal's structure or ground state is in some doubt; see the notes after the results.", "structure": {"cell": {"a": 3.919, "c": 4.819}, "sites": [["Co", "1a", 0, 0, 0], ["Co", "2h", "1/3", "2/3", 0.2594], ["Ge", "1b", 0, 0, 0.5], ["Ge", "1e", "2/3", "1/3", 0]], "relaxed_in": "r²SCAN", "starting_structure": "a calculated one from the Alexandria database"}, "values": {"filled_shells": {"Co 3d": {"electrons_per_atom": 7.9, "centre_eV": -2.23, "lower_mark_eV": -4.4, "upper_mark_eV": -0.5}, "Ge 4s": {"electrons_per_atom": 1.5, "centre_eV": -9.4, "lower_mark_eV": -11.4, "upper_mark_eV": -4.9}, "Ge 4p": {"electrons_per_atom": 3.0, "centre_eV": -4.09, "lower_mark_eV": -7.3, "upper_mark_eV": -1.3}}, "states_at_the_fermi_level_per_eV_per_atom": 0.89, "mean_states_per_eV_per_atom_in_ranges_from_the_fermi_level": {"−1.5 to 0 eV": 1.13, "−0.3 to 0 eV": 0.86, "0 to 0.3 eV": 0.65, "0 to 1.5 eV": 0.61}, "shares_at_the_fermi_level_percent": {"Co 3d": 83, "Ge 4p": 11, "Ge 4s": 1, "the rest": 4}, "states_at_the_fermi_level_per_eV_per_atom_of_its_element": {"Co 3d": 1.23, "Ge 4s": 0.032, "Ge 4p": 0.26}}, "ground_state": {"method": "r²SCAN", "program": "our DFT code", "energy_above_hull_meV_per_atom": 104, "magnetic_order": "antiferromagnetic"}, "notes_on_the_results": {"notes": ["Within 1.5 eV of the Fermi level the density of states, per eV and atom and averaged over about 0.1 eV, is highest (1.51) at the lower end of that range. Within 1.5 eV of the Fermi level it is lowest (0.36) at the upper end of that range.", "The remaining notes are on the crystal's structure and ground state.", "Another structure of this formula, one from OQMD in space group R-3m, lies 45 meV per atom below the crystal.", "In its magnetic order, a distortion strains the crystal by up to 0.4%, which is averaged out in the structure that is given."]}, "run_times": {"this_property": ["Our DFT code, r²SCAN single point with density of states (10 atoms, 432 k-points, 2,380-point k-mesh for the density of states, spin-polarised): 84 s on 16 vCPUs (AMD EPYC)."]}}